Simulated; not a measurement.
{"formula": "Hf2NbSn", "space_group": "P4/mmm", "property": "orbital make-up of the electronic states", "method": {"name": "r²SCAN, with Löwdin's projections of the states", "program": "our DFT code", "known_error": "In our tests on 61 crystals, our DFT code and VASP agreed within 0.05 eV on a centre and 1 point on a share nine times in ten, but another choice of orbitals often changes a share by 10 to 60% of itself, and typically moves a centre by 0.1 eV, or by 0.3 for an early metal's d and 0.7 for a metal's p."}, "notes": ["Our DFT code projects the states on free atoms' orbitals, made orthogonal by Löwdin's method, and our own script averages over energy, so counts and shares are approximate.", "A shell's centre is the mean energy of the middle 80% of its filled states, over all its element's atoms, and its marks are the means around their 10% and 90% points. Its count includes its share of the bonds, so a formally empty shell has one too.", "Energies are from the Fermi level, and states are counted down to −17 eV. A shell may have gaps between its marks, so its centre is a mean and needn't be a level. Weight in a distant band can pull a mark far out, and the centre too.", "Densities of states are of both spins, and are converged to about 5%, except beside narrow peaks and in dips. Those at the Fermi level are averaged over about 0.1 eV, so beside a steep edge they take in its tail.", "The rest of the states lies in shells that aren't named, such as most elements' outer s, or in no orbital, as between the atoms. Most metals' empty p shells aren't projected on, so their neighbours' counts and shares take in part of that weight.", "These states are calculated without spin–orbit coupling, which would split Hf 5d and Sn 5p."], "caution": "The crystal's structure or ground state is in some doubt; see the notes after the results.", "structure": {"cell": {"a": 4.625, "c": 3.813}, "sites": [["Hf", "2e", 0, 0.5, 0.5], ["Nb", "1a", 0, 0, 0], ["Sn", "1c", 0.5, 0.5, 0]], "relaxed_in": "r²SCAN", "starting_structure": "a calculated one from the Alexandria database"}, "values": {"filled_shells": {"Hf 5d": {"electrons_per_atom": 3.0, "centre_eV": -1.75, "lower_mark_eV": -4.9, "upper_mark_eV": -0.3}, "Nb 4d": {"electrons_per_atom": 4.5, "centre_eV": -1.28, "lower_mark_eV": -3.5, "upper_mark_eV": -0.3}, "Sn 5s": {"electrons_per_atom": 1.2, "centre_eV": -8.33, "lower_mark_eV": -9.3, "upper_mark_eV": -5.8}, "Sn 5p": {"electrons_per_atom": 3.0, "centre_eV": -3.13, "lower_mark_eV": -5.0, "upper_mark_eV": -1.1}}, "states_at_the_fermi_level_per_eV_per_atom": 0.63, "mean_states_per_eV_per_atom_in_ranges_from_the_fermi_level": {"−1.5 to 0 eV": 1.12, "−0.3 to 0 eV": 1.02, "0 to 0.3 eV": 0.51, "0 to 1.5 eV": 0.54}, "shares_at_the_fermi_level_percent": {"Hf 5d": 49, "Nb 4d": 36, "Sn 5p": 5, "the rest": 10}, "states_at_the_fermi_level_per_eV_per_atom_of_its_element": {"Hf 5d": 0.61, "Nb 4d": 0.9, "Sn 5s": 0.009, "Sn 5p": 0.11}}, "ground_state": {"method": "r²SCAN", "program": "our DFT code", "energy_above_hull_meV_per_atom": 12, "magnetic_order": "none"}, "notes_on_the_results": {"notes": ["Within 1.5 eV of the Fermi level the density of states, per eV and atom and averaged over about 0.1 eV, is highest (1.45) at −0.35 eV. It stays above half of that from −1.48 to −0.03 eV. Within 1.5 eV of the Fermi level it is lowest (0.29) at +1.40 eV.", "The remaining notes are on the crystal's structure and ground state.", "Another structure of this formula, one from OQMD in space group P4/mmm too but with its atoms arranged differently, lies 5 meV per atom below the crystal."]}, "run_times": {"this_property": ["Our DFT code, r²SCAN single point with density of states (4 atoms, 576 k-points, 3,332-point k-mesh for the density of states): 23 s on 4 vCPUs (AMD EPYC)."]}}